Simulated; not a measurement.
{"formula": "Nb4WSe10", "space_group": "R3m", "property": "magnetic moments under pressure", "method": {"name": "r²SCAN+rVV10, from cells of slightly less and more volume with the shape and atoms relaxed, at 0 K", "program": "dft", "known_error": "In our tests of r²SCAN on three strongly magnetic metals, the net moment's fall with pressure was within 12% of the measured one in two of them, but three times too small in YFe₂, and in 29 crystals whose d ln m/d ln V was 1 or more, another meta-GGA found no magnetic order in half, and typically differed by a factor of two in the rest."}, "notes": ["Its molecules, chains or layers are only weakly bound to one another, so the modulus, and any slope per GPa, is rough.", "The values leave out spin–orbit coupling.", "The remaining notes are on the crystal's structure and ground state.", "r²SCAN+rVV10 can give a metal moments that are too large, or that the real one lacks, and can choose the wrong order."], "caution": "The crystal's structure or ground state is in some doubt; see the notes after the results.", "values": {"log_moment_slope_with_log_volume": 1.01, "hydrostatic_bulk_modulus_GPa": 35.7}, "structure": {"cell": {"a": 3.437, "c": 97.058}, "sites": [["Nb", "3a", 0, 0, 0], ["Nb", "3a", 0, 0, 0.2006], ["Nb", "3a", 0, 0, 0.4002], ["Nb", "3a", 0, 0, 0.8004], ["W", "3a", 0, 0, 0.6004], ["Se", "3a", 0, 0, 0.0496], ["Se", "3a", 0, 0, 0.0842], ["Se", "3a", 0, 0, 0.2504], ["Se", "3a", 0, 0, 0.2837], ["Se", "3a", 0, 0, 0.4498], ["Se", "3a", 0, 0, 0.4844], ["Se", "3a", 0, 0, 0.6494], ["Se", "3a", 0, 0, 0.684], ["Se", "3a", 0, 0, 0.85], ["Se", "3a", 0, 0, 0.8846]], "relaxed_in": "r²SCAN+rVV10", "starting_structure": "a calculated one, made by putting other elements into a structure from the Materials Project or the Crystallography Open Database and relaxing it with the learned potential PET-OMat"}, "ground_state": {"method": "r²SCAN+rVV10", "program": "dft", "energy_above_hull_meV_per_atom": 13, "magnetic_order": "ferromagnetic", "kind_of_order_is_decided_in_this_method": false}, "notes_on_the_results": {"notes": ["With 2% less and more volume (steps of 0.02 in ln V), and the shape and atoms relaxed, in the same magnetic order, the pressure changes by +0.80 and −0.63 GPa, which is a bulk modulus of 35.7 GPa. Each 1% of volume changes a by 0.13% and c by 0.73%.", "The integral of the spin density's size, which is 0.26 μB per atom, changes by −1.82% when squeezed and by +2.21% when stretched, so d ln m/d ln V is 1.01. The net moment changes by −0.041 and +0.062 μB per formula unit.", "The remaining notes are on the crystal's structure and ground state.", "The crystal's relaxation moved far from the starting structure.", "The magnetic order is undecided, since the lowest states are too close to rank with confidence."]}, "run_times": {"this_property": ["r²SCAN+rVV10 relaxation in a fixed cell, 7 runs (15 atoms, 361 k-points, spin-polarised): from 58 s (1 step) to 3.2 min (4 steps) on 16 vCPUs (Intel Xeon), summing to 16 min."]}}